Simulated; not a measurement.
{"formula": "Ba6RhPd2Ag", "space_group": "R3", "property": "Bader charges", "method": {"name": "r²SCAN, with Bader's analysis of the density", "program": "our DFT code", "known_error": "In our tests on over 100 crystals, our DFT code's and VASP's mean charges of an element differed by 0.01 e in the median, and by about 0.3 e at most, in perchlorates, where our DFT code's match a calculation with all the electrons."}, "notes": ["Sites are numbered by element in the order of the structure's list, and are given only where an element's atoms differ by 0.05 e or more.", "A Bader charge is not an oxidation state: in a salt it's usually smaller, and in an alloy it also counts how the atoms share the space.", "Our own script averages the atoms' charges, and gives any maximum of the density on a bond between two like atoms of a non-metal or metalloid to those atoms.", "The remaining notes are on the crystal's structure and ground state.", "r²SCAN can give a metal moments that are too large, or that the real one lacks, and can choose the wrong order."], "caution": "Some of these results are doubtful; see the notes after them.", "structure": {"cell": {"a": 7.964, "c": 21.649}, "sites": [["Ba", "9b", 0.0016, 0.6534, 0], ["Ba", "9b", 0.007, 0.3659, 0.1749], ["Rh", "3a", 0, 0, 0.6019], ["Pd", "3a", 0, 0, 0.2341], ["Pd", "3a", 0, 0, 0.7471], ["Ag", "3a", 0, 0, 0.1003]], "relaxed_in": "r²SCAN", "starting_structure": "a calculated one from the Alexandria database"}, "values": {"mean_charges_e": null}, "ground_state": {"method": "r²SCAN", "program": "our DFT code", "energy_above_hull_meV_per_atom": 47, "magnetic_order": "ferromagnetic", "kind_of_order_is_decided_in_this_method": false}, "notes_on_the_results": {"notes": ["A run for this analysis departs from the ground state's: a moment differs by 0.45 μB. So one of the two isn't converged, or they are in different states. For that reason its figures, which follow, don't count as the crystal's values.", "Bader charges, in e, as each element's mean: Ba +0.96, Rh −1.76, Pd −1.48 and Ag −1.05.", "Where an element's atoms differ, their charges by site are: Pd1 −1.42 and Pd2 −1.55.", "The atoms' regions have mean volumes, in Å³, of: Ba 37.9, Rh 42.0, Pd 42.2 and Ag 42.7.", "The remaining notes are on the crystal's structure and ground state.", "The magnetic order is undecided, since no order with opposed spins was tried."]}, "run_times": {"this_property": ["Our DFT code, r²SCAN single point with Bader charges (10 atoms, 245 k-points, spin-polarised): 2.0 min on 16 vCPUs (AMD EPYC)."]}}